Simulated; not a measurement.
{"formula": "NaZnPO4", "space_group": "P2_1/c", "property": "point defect", "of": {"defect": "Na vacancy"}, "method": {"name": "r²SCAN supercell at one k-point, searched from several starting structures in PBEsol, corrected for its size, and set against HSE06's band edges", "program": "VASP 6.6.1, with our DFT code for the band edges and the permittivity, and pydefect 0.10.1 for the correction", "known_error": "This sort of defect wasn't checked systematically, but donors' levels deeper than 0.1 eV were 0.4 eV from measured ones on average, and anion vacancies' 0.6 eV, and localised holes were up to 0.8 eV too deep; formation energies were 0.5 eV off for Schottky and Frenkel pairs, nearly all in halides, and a like calculation of neutral oxygen vacancies was 0.8 eV off."}, "notes": ["Charges from +3 to −1 were calculated, in a supercell of 112 atoms whose images lie 12.4 Å apart. There, at one mean-value k-point, away from Γ, VASP relaxed 14 defect structures with PBEsol, and then, with r²SCAN, the best at each charge that the defect held. A relaxation stops, often at its first step in the second functional, once it is predicted to gain under 4 meV more in the first or 8 meV in the second, and that gain is counted. One that runs out of steps may have up to 50 meV left. The size correction (after Kumagai and Oba) uses a static permittivity of 4.7 to 5.8 by axis.", "The remaining notes are on the crystal's structure and ground state.", "The gap in r²SCAN is typically 20 to 30% too narrow, by our tests."], "caution": "Some of these results are doubtful; see the notes after them.", "structure": {"cell": {"a": 5.201, "b": 9.957, "c": 8.991, "beta": 124.95}, "sites": [["Na", "4e", 0.2007, 0.1164, 0.4841], ["Zn", "4e", 0.3019, 0.6699, 0.5068], ["P", "4e", 0.4202, 0.0983, 0.2195], ["O", "4e", 0.1126, 0.1265, 0.202], ["O", "4e", 0.3055, 0.6441, 0.087], ["O", "4e", 0.4164, 0.1745, 0.0701], ["O", "4e", 0.4724, 0.553, 0.714]], "relaxed_in": "r²SCAN", "starting_structure": "a calculated one from the Materials Project"}, "values": {"host_band_gap_eV": 5.87, "stable_charges": [0, -1], "further_charges_may_be_stable": true, "transition_levels": [{"charges": "0/-1", "above_valence_band_eV": 1.79, "below_conduction_band_eV": 4.08, "kind": "hole localised at the defect"}], "formation_energy_with_fermi_level_at_valence_band_top_eV": {"0": 1.39, "-1": 3.18}, "formation_energy_with_fermi_level_in_mid_gap_eV": 0.25, "growth_for_these_energies": {"favours_the_defect": "most", "chemical_potentials_from_elements_at_0_K_eV": {"Na": -3.36}, "in_equilibrium_with": ["O₂ gas at 1000 K and 1 bar", "solid Zn₂P₂O₇ from the Materials Project"]}, "opposite_growth": {"chemical_potentials_from_elements_at_0_K_eV": {"Na": -1.55}, "in_equilibrium_with": ["elemental Zn", "solid Na₄Zn(PO₄)₂ from OQMD"], "adds_to_formation_energy_eV": 1.81}, "unpaired_electrons": {"0": 1, "-1": 0}, "capture_of_a_carrier": {"charge_before": 0, "captures": "electron", "zero_phonon_line_eV": 4.08, "relaxation_energy_eV": 1.45, "mean_phonon_energy_meV": 75, "huang_rhys_factor": 19.4, "classical_barrier_to_nonradiative_capture_eV": 1.2, "emission_peak_if_radiative_eV": 2.64, "emission_width_at_300_K_eV": 0.82}}, "ground_state": {"method": "r²SCAN", "program": "our DFT code", "energy_above_hull_meV_per_atom": 0, "magnetic_order": "none"}, "notes_on_the_results": {"notes": ["Aligned by the mean electrostatic potential, HSE06's valence-band top lies 0.89 eV below r²SCAN's, and its conduction-band bottom 0.39 eV above r²SCAN's, whose gap is 4.58 eV with the supercell's settings. Unless it is said below, a deep level stays put while those edges move, so its depth changes by that edge's shift.", "At the level (0/−1) the hole is localised on a pair of O that were 2.52 Å apart. Its energy is taken from the orbital that it empties, in the distorted cell with that orbital filled, since r²SCAN would spread it out, and moves with the valence-band top from r²SCAN to HSE06. It isn't known whether the defect can turn positive, since no starting structure put a second hole into the first one's distortion.", "At a charge of −1, its 5 nearest O (at first 2.28 to 2.70 Å away) move about 0.1 Å outwards. At a charge of 0 the defect has the localised hole. It is shared by two O, which close from 2.52 to 2.31 Å and hold 61% and 29% of its orbital.", "At a charge of 0 the defect can capture an electron from the conduction-band bottom, which frees 4.08 eV. The atoms then move, by 2.9 amu^½ Å in mass-weighted distance, and give 1.45 eV to phonons, so the emission peaks at 2.64 eV. Of that relaxation, 0.38 eV is the correction for the cell's size, mostly for the ions' polarisation beyond it. The motion and its forces are only those within the cell. By the forces that set off that motion, the phonons' mean energy is 75 meV, and so the Huang–Rhys factor is 19. That makes the band 0.77 eV wide at half its height in the cold, and 0.82 eV at 300 K. The two states' parabolas cross 1.2 eV up, which is the classical barrier to capture without light. Any error in HSE06's gap passes into these energies. Stiff modes rule the phonons' mean energy, so the Huang–Rhys factor is a lower bound. In our tests in GaN, this method's emission peaks were 0.15 to 0.9 eV too low.", "By this method a hole also traps itself in the perfect crystal, by 0.78 eV, so no more than the rest of its depth binds it to the defect.", "O₂ is taken as no richer than at 1000 K and 1 bar, and all else is at 0 K. With the Fermi level less than 2.69 eV below the conduction-band bottom its energy is below zero, so it would form until it had pushed the Fermi level back.", "HSE06 often makes so wide a gap too narrow, by a few tenths of an eV or, in the widest, by over 2 eV, so levels may lie further from one edge or both than is given, and one just inside the true gap may be missed. The edges' error also passes into the formation energies of charged states, and of those with a shallow or localised carrier.", "Another form of this crystal is 1 meV per atom lower, so this one may be unstable to a distortion that this supercell can't hold."]}, "run_times": {"this_property": ["Our DFT code, r²SCAN single point (28 atoms, 24 k-points): 13 s on 4 vCPUs (AMD EPYC).", "Our DFT code, HSE06 single point with band energies (28 atoms, 12 k-points, bands at 2 k-points): 97 s on 16 vCPUs (AMD EPYC).", "Our DFT code, r²SCAN single point with band energies (28 atoms, 72 k-points, bands at 4 k-points): 10 s on 16 vCPUs (AMD EPYC).", "Our DFT code, r²SCAN DFPT Γ-point phonons, permittivity and Born charges with their ground state (28 atoms, 24 k-points, further k-points of its own for the field's response): 45 s on 16 vCPUs (AMD EPYC).", "pydefect, finite-size charge corrections, 23 runs: 2 to 4 s each on 4 vCPUs, summing to 57 s.", "Its runs, timed or not, include those on the perfect crystal, and any on an element, but not those behind its hull of competing phases."]}}